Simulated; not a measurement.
{"property": "core-level binding energies and their shifts (XPS)", "surface": "bare NiSi(010), in the setting Pnma, whose b is the shortest axis", "species": "SiH2(NEt2)2 (bis(diethylamino)silane), adsorbed whole. Its Si is bonded to 2 Ni of the surface; 2 of its H are each bonded to 1 Ni of the surface; 1 of its N is bonded to 1 Si of the surface.", "structure_from": "r²SCAN+rVV10 in our DFT code relaxed it, after a search with a learned potential. It's the lowest structure found in which the adsorbate stays whole, and its reactions, which may lead lower, weren't searched for. In that functional it lies at -2.60 eV from the clean slab and the free adsorbate.", "series": ["Core levels after adsorption of the disubstituted silanes, SiH2X2, on bare NiSi(010), in the setting Pnma, whose b is the shortest axis, changing the group X", "Core levels after adsorption of SiH2(NEt2)2 on bare silicides and aluminides, changing the compound"], "slab": "The slab was cut from the bulk crystal, with 5 atomic layers. The lowest 2 are held at the bulk's places. Its pattern was then repeated in a wider cell. Here its cell has 80 Ni, 81 Si, 22 H, 8 C and 2 N in all, on 2.26 nm², which makes 0.44 of the added species per nm². This five-layer slab takes a (1×2) distortion of up to 0.5 Å, which is calculated and not a measured one, and an adsorbate can change it. The clean face is metastable, as a rearranged form of a slab of 80 atoms lies about 0.1 eV lower in r²SCAN+rVV10.", "definition": "A binding energy is the energy that takes one electron out of that atom's core shell, with the other electrons relaxed and the nuclei held, as in the main line of an X-ray photoelectron spectrum (XPS). It counts from the Fermi level. For a shift from a gas, the clean face's work function is added. A shift is this line less the other, so that a positive one is a higher binding energy. Its initial-state part is the change in the depth of the shell's Kohn–Sham level without a hole, and its final-state part is the rest, which is negative where the hole is better screened. Satellites, multiplets and vibrations are left out.", "method": "Plane-wave PAW DFT in VASP 6.6.1, in r²SCAN, RPBE and PBEsol, all on that one structure, with a cutoff of 450 eV, real-space projectors, Gaussian smearing of 0.15 eV, a shifted 2×2 mesh, and the Coulomb kernel cut off across the vacuum. The PAW files are Ni, Si_GW, H, C and N_GW. Each energy is the difference of two self-consistent total energies, with and without the hole (ΔSCF). The hole is spherical and has no spin, and the rest of the core is frozen. The runs have no spin. The electron goes to the Fermi level. Our own classical correction, for a charge and its mirror image with the calculated dipole, takes out the repulsion of the hole's periodic images. Charges are Bader's, from critic2, and count the hole's own. They're only a rough guide to a shift, since a hole makes its atom's basin swell, and the border between two atoms of one element moves easily. So a species' gain of Bader electrons overstates what the hole draws from the slab, most of all where its atom is bonded to the surface. A bond here is a distance within about 0.4 Å of the sum of two covalent radii.", "scale": "The calculation gives only differences, so each functional is made to match one measured line of each element, which no shift depends on: Si 2p3/2 at 107.1 eV in SiH4 gas (our estimate from the 107.3 eV that Ozaki et al., 2016 give for Si 2p, which we take for the doublet's centre); N 1s at 405.52 eV in NH3 gas (as given by Jana and Herbert, 2023); C 1s at 290.84 eV in CH4 gas (as given by Wang and Chong, 2025); Ni 2p3/2 at 852.8 eV from the Fermi level in NiAl (as given by Hsu et al., 1988).", "known_errors": "Our lab check was on faces of metals, clean and with atoms or small molecules. r²SCAN missed 19 measured shifts of the substrate's own top atoms by 0.07 eV on average, or 20% of their mean size (RPBE by 0.06 eV and PBEsol by 0.06 eV), and by 0.1 at most, and had the right sign in 15 of the 15 of 0.2 eV or more. It missed 34 binding energies by 0.20 eV on average, or 0.05% (RPBE by 0.26 eV and PBEsol by 0.27 eV), and by 0.7 at most. In a change of those from one species or surface to another it missed by 0.29 eV, or 23% of the changes' mean size. That met our own marks. It had no case like this one, with such a species on this sort of substrate, so these values' errors may be larger. The scale of Ni is set in a metallic crystal, and carries over to other materials less well. On such scales r²SCAN's binding energies of gases were off from measurements by -0.1 to +0.1 eV for Sn, -1.2 to -0.3 eV for Ti, -1.1 to -0.3 eV for Cr, +0.3 to +0.4 eV for Fe and +0.2 to +0.9 eV for Co (at most 0.3%), and no other element was tested. A distance between such a line and another element's has that error too, and shifts between like compounds should be surer. On the molecules by which we chose the PAW files, r²SCAN's shifts differed on average from those of all-electron PySCF, whose whole core relaxes, by 0.18 eV for Si (7%; 6 molecules; 0.11 eV in the final-state part alone), 0.04 eV for N (1%; 8 molecules; 0.02 eV in the final-state part alone), 0.05 eV for C (1%; 10 molecules; 0.03 eV in the final-state part alone) and 0.08 eV for Ni (8%; 3 molecules; 0.23 eV in the final-state part alone). In tests on Al, Cu or Ru, a line moved by 0.02 eV on average and 0.07 at most with the holes twice as far apart, at the same coverage (6 holes, in PBEsol); by 0.01 eV on average and 0.02 at most with a finer k-mesh (6 holes, in PBEsol); by 0.04 eV on average and 0.14 at most with a cutoff of 600 eV and exact projectors (6 holes, in r²SCAN). At the top of a tall species the holes' distance moved one by 0.11 eV. No thicker slab of a metal was tested. No shift of a surface species from a free molecule was checked against measurements, and such a one also has the error of the face's vacuum level. The lines are for this coverage, and include the field of the species in the other cells. In three PBEsol tests outside metals, a quarter of the coverage moved a line by 0.14 to 0.37 eV, or 14 to 27% of the species' change to the vacuum level. A line also depends on its structure: bonds 0.02 Å shorter moved one molecule's Hf 4f by 0.22 eV.", "substrate": {"about": "Its own lines are of a hole in a supercell of 96 atoms of the bulk crystal, at the slab's calculated lattice. The scales' crystals have lattices of their own, so even a pure metal's line can differ a little from the one that sets its scale.", "binding_energy_eV": {"Ni 2p3/2": {"r²SCAN": 853.74, "RPBE": 853.68, "PBEsol": 853.66}, "Si 2p3/2": {"r²SCAN": 99.57, "RPBE": 99.68, "PBEsol": 99.77}}, "clean_face's_work_function_eV": {"r²SCAN": 4.72, "RPBE": 4.54, "PBEsol": 4.73}, "work_function_with_the_species_in_r²SCAN_eV": 3.88}, "lines": [{"line": "Si 2p3/2", "atom": "Si1", "which_is": "Si in SiH2(NEt2)2, bonded to 2 H and 2 N, and to 2 Ni of the surface", "atoms_like_it_with_itself": 1, "bond_lengths_ang": {"H": [1.64, 1.69], "N": [1.7, 1.91], "surface Ni": [2.23, 2.29]}, "height_over_the_clean_face's_outermost_heavy_atom_ang": 2.0, "binding_energy_eV": {"r²SCAN": 101.07, "RPBE": 101.05, "PBEsol": 101.03}, "shifts": [{"from": "the substrate's own line", "eV": {"r²SCAN": 1.5, "RPBE": 1.37, "PBEsol": 1.27}, "initial-state_part_in_r²SCAN_eV": 0.76, "final-state_part_in_r²SCAN_eV": 0.74}, {"from": "free SiH2(NEt2)2's Si bonded to 2 H and 2 N", "eV": {"r²SCAN": -0.33, "RPBE": -0.44, "PBEsol": -0.3}, "initial-state_part_in_r²SCAN_eV": 2.36, "final-state_part_in_r²SCAN_eV": -2.69}], "in_r²SCAN": {"bader_charge_without_and_with_the_hole_e": [2.41, 1.51], "species'_gain_of_bader_electrons_with_the_hole": 0.95, "correction_for_the_hole's_images_already_included_eV": -0.01}}, {"line": "N 1s", "atom": "N2", "which_is": "N in SiH2(NEt2)2, bonded to 2 C and Si, and to Si of the surface", "atoms_like_it_with_itself": 1, "bond_lengths_ang": {"C": [1.49, 1.5], "Si": [1.91], "surface Si": [1.95]}, "height_over_the_clean_face's_outermost_heavy_atom_ang": 2.0, "binding_energy_eV": {"r²SCAN": 399.66, "RPBE": 399.64, "PBEsol": 399.76}, "shifts": [{"from": "free SiH2(NEt2)2's N bonded to 2 C and Si", "eV": {"r²SCAN": 0.83, "RPBE": 0.69, "PBEsol": 0.77}, "initial-state_part_in_r²SCAN_eV": 3.27, "final-state_part_in_r²SCAN_eV": -2.44}], "in_r²SCAN": {"bader_charge_without_and_with_the_hole_e": [-1.61, -1.38], "species'_gain_of_bader_electrons_with_the_hole": 0.49, "correction_for_the_hole's_images_already_included_eV": -0.01}}, {"line": "C 1s", "atom": "C3", "which_is": "C in SiH2(NEt2)2, bonded to 2 H, N and C", "atoms_like_it_with_itself": 2, "bond_lengths_ang": {"H": [1.09, 1.1], "N": [1.47], "C": [1.52]}, "height_over_the_clean_face's_outermost_heavy_atom_ang": 4.2, "doubt": "The hole draws much of an electron from the slab, although it lies over 4 Å above the surface. That state may be weak in a spectrum, whose main line would then lie higher.", "binding_energy_eV": {"r²SCAN": 286.18, "RPBE": 286.19, "PBEsol": 286.17}, "shifts": [{"from": "free SiH2(NEt2)2's C bonded to 2 H, N and C", "eV": {"r²SCAN": -0.27, "RPBE": -0.36, "PBEsol": -0.29}, "initial-state_part_in_r²SCAN_eV": 1.22, "final-state_part_in_r²SCAN_eV": -1.49}], "in_r²SCAN": {"bader_charge_without_and_with_the_hole_e": [0.4, -0.72], "species'_gain_of_bader_electrons_with_the_hole": 0.43, "correction_for_the_hole's_images_already_included_eV": -0.1}}, {"line": "C 1s", "atom": "C4", "which_is": "C in SiH2(NEt2)2, bonded to 2 H, N and C", "atoms_like_it_with_itself": 2, "bond_lengths_ang": {"H": [1.09, 1.09], "N": [1.49], "C": [1.52]}, "height_over_the_clean_face's_outermost_heavy_atom_ang": 2.5, "binding_energy_eV": {"r²SCAN": 285.85, "RPBE": 285.82, "PBEsol": 285.81}, "shifts": [{"from": "free SiH2(NEt2)2's C bonded to 2 H, N and C", "eV": {"r²SCAN": -0.59, "RPBE": -0.72, "PBEsol": -0.63}, "initial-state_part_in_r²SCAN_eV": 1.62, "final-state_part_in_r²SCAN_eV": -2.21}], "in_r²SCAN": {"bader_charge_without_and_with_the_hole_e": [0.27, -0.77], "species'_gain_of_bader_electrons_with_the_hole": 0.44, "range_of_the_like_atoms'_initial-state_shifts_from_this_one_eV": [0.0, 0.12], "correction_for_the_hole's_images_already_included_eV": -0.02}}, {"line": "N 1s", "atom": "N5", "which_is": "N in SiH2(NEt2)2, bonded to 2 C and Si", "atoms_like_it_with_itself": 1, "bond_lengths_ang": {"C": [1.47, 1.47], "Si": [1.7]}, "height_over_the_clean_face's_outermost_heavy_atom_ang": 3.5, "binding_energy_eV": {"r²SCAN": 398.68, "RPBE": 398.71, "PBEsol": 398.82}, "shifts": [{"from": "free SiH2(NEt2)2's N bonded to 2 C and Si", "eV": {"r²SCAN": -0.12, "RPBE": -0.23, "PBEsol": -0.15}, "initial-state_part_in_r²SCAN_eV": 1.67, "final-state_part_in_r²SCAN_eV": -1.79}], "in_r²SCAN": {"bader_charge_without_and_with_the_hole_e": [-1.58, -1.34], "species'_gain_of_bader_electrons_with_the_hole": 0.51, "correction_for_the_hole's_images_already_included_eV": -0.06}}, {"line": "C 1s", "atom": "C6", "which_is": "C in SiH2(NEt2)2, bonded to 3 H and C", "atoms_like_it_with_itself": 2, "bond_lengths_ang": {"H": [1.09, 1.09, 1.09], "C": [1.52]}, "height_over_the_clean_face's_outermost_heavy_atom_ang": 3.8, "binding_energy_eV": {"r²SCAN": 284.82, "RPBE": 284.88, "PBEsol": 284.82}, "shifts": [{"from": "free SiH2(NEt2)2's C bonded to 3 H and C", "eV": {"r²SCAN": -0.64, "RPBE": -0.72, "PBEsol": -0.66}, "initial-state_part_in_r²SCAN_eV": 0.87, "final-state_part_in_r²SCAN_eV": -1.51}], "in_r²SCAN": {"bader_charge_without_and_with_the_hole_e": [0.02, -1.12], "species'_gain_of_bader_electrons_with_the_hole": 0.34, "range_of_the_like_atoms'_initial-state_shifts_from_this_one_eV": [0.0, 0.09], "correction_for_the_hole's_images_already_included_eV": -0.08}}, {"line": "C 1s", "atom": "C7", "which_is": "C in SiH2(NEt2)2, bonded to 3 H and C", "atoms_like_it_with_itself": 2, "bond_lengths_ang": {"H": [1.09, 1.09, 1.1], "C": [1.52]}, "height_over_the_clean_face's_outermost_heavy_atom_ang": 2.9, "binding_energy_eV": {"r²SCAN": 284.98, "RPBE": 284.98, "PBEsol": 284.93}, "shifts": [{"from": "free SiH2(NEt2)2's C bonded to 3 H and C", "eV": {"r²SCAN": -0.52, "RPBE": -0.65, "PBEsol": -0.58}, "initial-state_part_in_r²SCAN_eV": 1.4, "final-state_part_in_r²SCAN_eV": -1.92}], "in_r²SCAN": {"bader_charge_without_and_with_the_hole_e": [-0.06, -1.13], "species'_gain_of_bader_electrons_with_the_hole": 0.36, "range_of_the_like_atoms'_initial-state_shifts_from_this_one_eV": [0.0, 0.12], "correction_for_the_hole's_images_already_included_eV": -0.03}}, {"line": "Ni 2p3/2", "atom": "Ni8", "which_is": "surface Ni bonded to H and 4 Si, and to Si of the species", "atoms_like_it_with_itself": 1, "bond_lengths_ang": {"H": [1.59], "Si": [2.24, 2.31, 2.37, 2.39], "species Si": [2.23]}, "height_over_the_clean_face's_outermost_heavy_atom_ang": 0.2, "binding_energy_eV": {"r²SCAN": 853.75, "RPBE": 853.68, "PBEsol": 853.66}, "shifts": [{"from": "the substrate's own line", "eV": {"r²SCAN": 0.01, "RPBE": 0.01, "PBEsol": 0.0}, "initial-state_part_in_r²SCAN_eV": -0.1, "final-state_part_in_r²SCAN_eV": 0.11}], "in_r²SCAN": {"bader_charge_without_and_with_the_hole_e": [-0.52, -0.13], "correction_for_the_hole's_images_already_included_eV": 0.0}}, {"line": "Si 2p3/2", "atom": "Si9", "which_is": "surface Si bonded to 4 Ni and Si, and to N of the species", "atoms_like_it_with_itself": 1, "bond_lengths_ang": {"Ni": [2.31, 2.31, 2.33, 2.63], "Si": [2.47], "species N": [1.95]}, "height_over_the_clean_face's_outermost_heavy_atom_ang": 0.1, "binding_energy_eV": {"r²SCAN": 100.13, "RPBE": 100.19, "PBEsol": 100.28}, "shifts": [{"from": "the substrate's own line", "eV": {"r²SCAN": 0.57, "RPBE": 0.51, "PBEsol": 0.52}, "initial-state_part_in_r²SCAN_eV": 0.55, "final-state_part_in_r²SCAN_eV": 0.02}], "in_r²SCAN": {"bader_charge_without_and_with_the_hole_e": [0.8, 0.04], "correction_for_the_hole's_images_already_included_eV": 0.0}}, {"line": "Ni 2p3/2", "atom": "Ni10", "which_is": "surface Ni bonded to H and 5 Si, and to Si of the species", "atoms_like_it_with_itself": 1, "bond_lengths_ang": {"H": [1.62], "Si": [2.35, 2.41, 2.56, 2.57, 2.63], "species Si": [2.29]}, "height_over_the_clean_face's_outermost_heavy_atom_ang": 0.2, "binding_energy_eV": {"r²SCAN": 853.2, "RPBE": 853.18, "PBEsol": 853.19}, "shifts": [{"from": "the substrate's own line", "eV": {"r²SCAN": -0.54, "RPBE": -0.5, "PBEsol": -0.47}, "initial-state_part_in_r²SCAN_eV": -0.34, "final-state_part_in_r²SCAN_eV": -0.2}], "in_r²SCAN": {"bader_charge_without_and_with_the_hole_e": [-0.17, 0.14], "correction_for_the_hole's_images_already_included_eV": 0.0}}], "agreement_of_the_functionals": {"shifts_whose_sign_they_agree_on": 10, "shifts_whose_sign_they_disagree_on": 0, "other_shifts_within_0.1_eV_of_zero_in_one_or_more": 1, "their_mean_span": "0.11 eV, or 20% of the shifts' mean size"}, "clean_face's_top_atoms'_binding_energies_in_r²SCAN_eV": ["Si bonded to 4 Ni and Si, 0.0 Å deep: 98.99", "Ni bonded to 4 Si, 0.0 Å deep: 852.90", "Si bonded to 5 Ni, 0.0 Å deep: 99.49", "Ni bonded to 5 Si, 0.1 Å deep: 852.82", "Ni bonded to 6 Si, 1.4 Å deep: 853.49", "Si bonded to 6 Ni and Si, 1.7 Å deep: 99.35", "Ni bonded to 6 Si, 2.0 Å deep: 853.55"], "structure": {"about": "In Å, with z along the outward normal. The atoms with lines are numbered, and the rest of the species and the slab's nearest atoms follow.", "cell_ang": [[15.057, 0.0, 0.0], [-1.294, 15.001, 0.0], [0.0, 0.0, 22.0]], "atoms": ["Si1 0.00 0.00 0.00", "N2 0.93 -1.67 0.02", "C3 0.71 1.58 2.16", "C4 0.14 -2.85 0.46", "N5 -0.30 0.73 1.51", "C6 -2.67 1.56 1.77", "C7 3.03 -2.84 0.86", "Ni8 0.95 0.85 -1.83", "Si9 1.08 -1.45 -1.91", "Ni10 -1.34 -0.42 -1.82", "H -1.46 -0.71 -0.23", "H 1.44 0.82 -0.32", "C -1.57 0.60 2.22", "C 0.35 3.06 2.22", "H -2.34 2.60 1.79", "H -2.98 1.34 0.75", "H -3.55 1.46 2.41", "H -1.36 0.74 3.29", "H -1.95 -0.42 2.11", "H 0.88 1.19 3.17", "H 1.65 1.47 1.62", "H -0.52 3.24 2.85", "H 0.14 3.44 1.22", "H 1.19 3.62 2.63", "C -0.18 -2.87 1.94", "C 2.23 -1.56 0.78", "H -0.69 -1.96 2.26", "H 0.71 -3.00 2.56", "H -0.84 -3.72 2.14", "H 0.68 -3.76 0.17", "H -0.79 -2.85 -0.12", "H 2.82 -0.78 0.29", "H 1.98 -1.20 1.78", "H 2.55 -3.61 1.47", "H 3.21 -3.26 -0.14", "H 4.00 -2.63 1.30", "Si -0.33 0.76 -3.66", "Ni 2.83 -0.94 -3.32", "Ni 1.55 -3.21 -3.36", "Si -3.63 -0.89 -2.07", "Si 2.64 1.33 -3.42", "Si -0.13 2.97 -2.07", "Ni 3.46 -4.82 -2.01", "Si -0.70 -2.33 -3.38", "Ni -2.39 -2.89 -2.05", "Ni -2.55 0.48 -3.88", "Si -2.67 1.77 -2.03", "Ni 2.19 3.18 -2.10", "Si 1.26 -5.12 -2.03", "Si 4.71 -1.33 -1.97", "Ni 5.71 -3.47 -2.08", "Si 1.34 -1.77 -5.19", "Si 3.85 -3.13 -3.44", "Si -2.50 -5.11 -1.98", "Ni 1.35 0.49 -5.24", "Ni -0.84 -0.91 -5.22", "Ni -4.77 2.73 -2.02"]}, "run_times": ["the ground state of a slab in VASP, in PBEsol and then RPBE and then r²SCAN (193 atoms): 2,161 s on 32 vCPUs (Intel Xeon).", "a core hole of a slab in VASP, in PBEsol and then RPBE and then r²SCAN, 10 runs (193 atoms): 1,894 to 3,060 s each on 32 vCPUs (AMD EPYC, Intel Xeon)."]}